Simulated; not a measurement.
{"stack": "amorphous HfO₂ on amorphous SiO₂", "model": "The clean cell has 225 atoms and is 11.0 × 11.0 Å in the plane. It repeats 12 Å of amorphous HfO₂ and 12 Å of amorphous SiO₂, with no vacuum. The periodic stack has 12 Å of amorphous HfO₂ and 12 Å of amorphous SiO₂, with two abrupt interfaces and no hydrogen. Both glasses were melted and quenched together, with walls to keep their cations from mixing, on the learned potential NEP89, and then annealed on the learned potential PET-MAD, while a restraint kept the layers from polarising along the normal. This one was chosen from 12 that r²SCAN relaxed, by their energies, gaps, built-in fields and odd coordinations. r²SCAN aged it by keeping whichever of 441 local disturbances lowered it, and relaxed its atoms and its period at a fixed area. It is one model of many possible local structures.", "method": "Plane-wave PAW DFT, with waves that fade out about a cutoff of 510 eV and end at 561, the one k-point (¼, ¼, ¼) and 0.01 eV of Gaussian smearing. The meta-GGA r²SCAN and the screened hybrid HSE06 each relaxed all the atoms, at a fixed lattice. A layer's band edges are calculated apart, in the same functional on a k-mesh, and lined up by the potential at its inner atoms. They are the bulk material's, and lack a thin layer's confinement, though a monolayer's are those of the lone sheet. A crystal's have r²SCAN's shift from spin–orbit coupling, which nothing else has, and a glass's lie in the tails of its bands. The edges of amorphous HfO₂ are the mean highest filled and lowest empty levels of 6 bulk cells of about 110 atoms. They lie in its bands' tails, lack spin–orbit coupling, and in HSE06 scatter by 0.10 and 0.05 eV. Learned potentials quenched those cells, which were picked from more for a low energy and a wide gap, and DFT relaxed them. The edges of amorphous SiO₂ are the mean highest filled and lowest empty levels of 6 bulk cells of about 110 atoms, less any on an atom that lacks a bond. They lie in its bands' tails, lack spin–orbit coupling, and in HSE06 scatter by 0.03 and 0.02 eV. Learned potentials quenched those cells, which were picked from more for a low energy and a wide gap, and DFT relaxed them.", "known_errors": "Against 36 measured valence offsets at insulators, HSE06 was 0.73 eV off on average (36% of their size), mostly too low. That missed our marks, but beat predicting no change between like cases. Against 21 measured barriers for electrons, counted from either edge of the channel, HSE06 was 0.62 eV off on average (19% of their size). That missed our marks, but beat predicting no change between like cases. Laboratories differ by over 1 eV on several of these pairs, and many samples have an interlayer that these stacks lack. This stack's HSE06 barrier for holes from amorphous HfO₂ into amorphous SiO₂, as a mean over its interfaces, is 0.37 eV (36%) under the median of 2 laboratories' measurements. So small an interface with a glass has a dipole of its own: over the unstrained models of SiO₂ on Si(001), HSE06's barrier for holes runs from 3.4 to 4.1 eV, a range of 18%.", "band_offsets": [{"at": "interface 1, amorphous HfO₂ under amorphous SiO₂", "from": "amorphous HfO₂", "into": "amorphous SiO₂", "barrier for holes, eV": {"HSE06": 0.84, "HISS": 0.94, "TASK": 0.85, "r²SCAN": 0.75}, "barrier for electrons, eV": {"HSE06": 1.08, "HISS": 1.25, "TASK": 2.33, "r²SCAN": 1.17}}, {"at": "interface 2, amorphous HfO₂ over amorphous SiO₂", "from": "amorphous HfO₂", "into": "amorphous SiO₂", "barrier for holes, eV": {"HSE06": 0.46, "HISS": 0.58, "TASK": 0.48, "r²SCAN": 0.39}, "barrier for electrons, eV": {"HSE06": 1.45, "HISS": 1.61, "TASK": 2.7, "r²SCAN": 1.53}}], "layers": [{"material": "amorphous HfO₂", "heights_angstrom": [0.0, 12.2], "bulk_gap_eV": {"HSE06": 5.55, "HISS": 6.36, "TASK": 5.32, "r²SCAN": 4.44}, "HSE06's slope of an electron's energy along z, eV/nm, by a fit that is drawn towards zero where the sites scatter": 0.17}, {"material": "amorphous SiO₂", "heights_angstrom": [12.2, 24.4], "bulk_gap_eV": {"HSE06": 7.47, "HISS": 8.54, "TASK": 8.5, "r²SCAN": 6.36}, "HSE06's slope of an electron's energy along z, eV/nm, by a fit that is drawn towards zero where the sites scatter": 0.13}], "this_cell's_own_gap_at_its_k_point_eV": {"HSE06": 5.55, "HISS": 6.38, "TASK": 5.24, "r²SCAN": 4.42}, "structure_in_HSE06": {"lattice_angstrom": [[11.0, 0.0, 0.0], [0.0, 11.0, 0.0], [0.0, 0.0, 24.367]], "symbols": ["Hf", "Hf", "Hf", "Hf", "Hf", "Hf", "Hf", "Hf", "Hf", "Hf", "Hf", "Hf", "Hf", "Hf", "Hf", "Hf", "Hf", "Hf", "Hf", "Hf", "Hf", "Hf", "Hf", "Hf", "Hf", "Hf", "Hf", "Hf", "Hf", "Hf", "Hf", "Hf", "Hf", "Hf", "Hf", "Hf", "Hf", "Hf", "Hf", "Hf", "O", "O", "O", "O", "O", "O", "O", "O", "O", "O", "O", "O", "O", "O", "O", "O", "O", "O", "O", "O", "O", "O", "O", "O", "O", "O", "O", "O", "O", "O", "O", "O", "O", "O", "O", "O", "O", "O", "O", "O", "O", "O", "O", "O", "O", "O", "O", "O", "O", "O", "O", "O", "O", "O", "O", "O", "O", "O", "O", "O", "O", "O", "O", "O", "O", "O", "O", "O", "O", "O", "O", "O", "O", "O", "O", "O", "O", "O", "O", "O", "Si", "Si", "Si", "Si", "Si", "Si", "Si", "Si", "Si", "Si", "Si", "Si", "Si", "Si", "Si", "Si", "Si", "Si", "Si", "Si", "Si", "Si", "Si", "Si", "Si", "Si", "Si", "Si", "Si", "Si", "Si", "Si", "Si", "Si", "Si", "O", "O", "O", "O", "O", "O", "O", "O", "O", "O", "O", "O", "O", "O", "O", "O", "O", "O", "O", "O", "O", "O", "O", "O", "O", "O", "O", "O", "O", "O", "O", "O", "O", "O", "O", "O", "O", "O", "O", "O", "O", "O", "O", "O", "O", "O", "O", "O", "O", "O", "O", "O", "O", "O", "O", "O", "O", "O", "O", "O", "O", "O", "O", "O", "O", "O", "O", "O", "O", "O"], "positions_angstrom": [[10.1, 10.81, 9.73], [1.12, 1.97, 4.99], [1.84, 2.25, 8.5], [8.04, 7.36, 0.16], [7.26, 10.09, 1.48], [4.03, 10.34, 8.94], [9.2, 0.34, 6.07], [7.8, 6.04, 8.95], [9.84, 7.3, 6.21], [7.98, 2.91, 10.58], [6.55, 6.24, 5.7], [7.91, 4.97, 3.23], [9.33, 8.29, 3.41], [1.68, 7.42, 8.79], [3.73, 10.47, 3.49], [4.33, 7.61, 0.89], [9.1, 3.62, 6.57], [4.12, 8.38, 6.13], [10.42, 7.68, 10.89], [5.12, 4.01, 9.23], [3.33, 10.77, 0.22], [1.63, 7.63, 3.22], [7.06, 9.35, 10.98], [4.2, 1.66, 11.38], [10.83, 4.63, 9.24], [9.24, 1.88, 3.1], [10.59, 4.63, 1.15], [10.83, 10.42, 1.39], [0.4, 4.98, 4.32], [2.76, 5.16, 6.58], [2.24, 2.11, 2.06], [5.65, 1.97, 2.7], [6.77, 0.98, 8.22], [4.91, 7.37, 9.33], [0.82, 10.08, 7.24], [0.28, 2.62, 11.89], [6.67, 10.11, 4.85], [4.45, 2.21, 6.34], [4.02, 5.11, 3.68], [2.61, 5.07, 11.44], [10.23, 6.55, 18.52], [3.93, 6.29, 21.69], [0.43, 8.94, 9.58], [0.33, 1.94, 13.78], [2.5, 2.94, 17.37], [3.5, 5.9, 13.0], [9.07, 9.27, 10.65], [0.44, 6.15, 14.65], [5.08, 4.62, 14.6], [3.82, 5.78, 9.92], [3.38, 9.34, 15.57], [4.95, 2.47, 16.27], [5.08, 4.83, 17.21], [7.02, 1.27, 0.93], [2.76, 8.77, 4.45], [10.19, 5.3, 6.02], [8.43, 10.78, 20.42], [5.22, 9.73, 13.41], [3.93, 5.94, 24.26], [5.4, 8.49, 22.25], [7.72, 5.86, 14.16], [1.74, 10.3, 22.95], [5.84, 10.81, 2.93], [1.26, 5.51, 8.03], [5.99, 5.52, 3.64], [7.66, 6.58, 18.26], [6.34, 10.96, 22.02], [10.4, 10.61, 18.61], [5.84, 5.77, 8.07], [8.72, 5.84, 1.51], [8.99, 6.64, 11.9], [5.44, 1.55, 12.9], [4.68, 10.18, 5.21], [7.02, 3.69, 0.07], [10.47, 0.06, 23.86], [9.46, 7.8, 14.31], [6.1, 10.45, 9.58], [0.02, 3.05, 8.01], [0.89, 0.47, 8.69], [3.33, 1.27, 9.5], [0.66, 5.87, 2.29], [2.2, 5.98, 4.58], [7.27, 8.21, 12.98], [4.49, 6.3, 5.57], [3.1, 1.82, 24.11], [3.16, 7.02, 7.44], [3.65, 8.39, 20.2], [9.66, 4.17, 14.28], [0.15, 1.38, 2.9], [7.23, 3.82, 15.75], [6.89, 4.62, 10.18], [0.2, 9.13, 2.99], [7.02, 9.06, 18.56], [9.12, 5.48, 16.41], [5.37, 7.31, 14.41], [1.02, 7.53, 22.64], [1.28, 3.88, 5.81], [3.19, 8.48, 9.66], [9.82, 4.12, 3.22], [9.8, 6.49, 9.27], [3.89, 3.9, 5.32], [3.47, 9.3, 1.86], [2.54, 1.02, 3.91], [7.81, 4.33, 22.01], [1.5, 3.45, 3.4], [5.92, 2.89, 7.59], [4.89, 0.57, 7.53], [0.29, 0.16, 5.69], [3.43, 3.69, 7.93], [0.31, 1.46, 16.85], [5.36, 7.34, 17.44], [3.45, 6.72, 2.47], [10.92, 7.1, 4.4], [1.4, 3.54, 10.27], [1.66, 0.27, 1.28], [0.98, 8.65, 14.95], [10.48, 6.18, 21.11], [1.0, 1.88, 22.59], [5.08, 8.75, 7.89], [2.43, 1.65, 6.61], [6.17, 10.38, 18.19], [8.41, 4.77, 15.15], [6.46, 7.54, 18.6], [4.22, 6.22, 17.19], [4.33, 6.05, 14.37], [7.0, 1.18, 13.04], [10.66, 6.6, 22.67], [3.88, 5.15, 22.86], [2.3, 9.36, 14.37], [4.72, 7.56, 21.09], [8.41, 7.06, 13.32], [0.44, 0.35, 22.64], [9.91, 10.22, 20.11], [6.18, 8.67, 14.14], [10.69, 7.24, 19.9], [0.25, 4.57, 14.42], [9.7, 3.11, 19.07], [6.14, 9.72, 23.0], [3.36, 9.96, 17.05], [5.61, 3.92, 15.96], [8.36, 2.87, 21.64], [8.95, 5.74, 17.98], [7.03, 0.52, 20.68], [0.9, 2.97, 17.11], [7.98, 2.38, 0.19], [1.97, 2.82, 23.51], [2.61, 7.9, 19.05], [0.06, 7.62, 14.12], [6.68, 4.64, 23.14], [1.59, 8.71, 23.55], [3.4, 2.01, 16.39], [10.02, 0.67, 17.45], [4.19, 9.3, 12.2], [1.85, 1.43, 13.84], [7.67, 10.85, 15.74], [2.36, 9.1, 17.99], [10.77, 5.35, 23.71], [1.24, 7.59, 19.77], [9.9, 8.61, 20.22], [0.46, 8.04, 7.12], [7.34, 10.88, 12.16], [2.38, 1.88, 12.34], [8.06, 6.79, 7.06], [2.93, 8.7, 13.02], [5.98, 0.29, 19.49], [3.12, 6.51, 18.34], [0.17, 3.48, 18.47], [4.77, 9.82, 17.74], [9.41, 7.46, 23.15], [5.27, 10.28, 24.27], [2.77, 9.71, 7.34], [8.73, 4.35, 18.76], [0.72, 3.9, 15.82], [9.16, 1.82, 18.24], [5.2, 4.24, 22.65], [2.6, 4.12, 22.77], [9.85, 3.7, 10.88], [9.3, 2.82, 1.08], [7.86, 2.42, 12.43], [5.13, 8.33, 11.28], [6.15, 8.18, 5.45], [6.83, 0.27, 17.05], [9.01, 0.15, 1.97], [9.28, 9.09, 5.31], [3.49, 6.3, 15.74], [5.34, 1.7, 4.63], [3.99, 0.91, 1.87], [7.21, 2.1, 20.81], [7.3, 10.66, 6.69], [9.67, 2.88, 20.68], [3.9, 10.58, 11.26], [7.45, 0.91, 14.57], [6.94, 7.6, 9.8], [7.66, 4.44, 5.44], [5.97, 2.21, 10.04], [7.06, 9.38, 15.29], [2.8, 2.15, 14.9], [1.09, 6.28, 10.49], [10.9, 10.9, 21.19], [9.21, 10.91, 16.26], [5.9, 7.14, 20.07], [8.18, 0.6, 4.36], [4.16, 3.4, 2.53], [8.35, 6.68, 4.34], [8.54, 2.06, 23.05], [1.94, 10.86, 13.99], [1.04, 4.36, 12.97], [3.18, 8.63, 23.85], [0.36, 7.91, 12.58], [10.83, 0.91, 11.14], [10.0, 2.32, 5.16], [9.02, 8.72, 1.4], [7.5, 9.34, 23.78], [6.24, 8.02, 1.21], [8.44, 1.12, 9.64], [0.81, 8.76, 0.57], [3.11, 0.54, 16.95], [7.54, 9.14, 3.3], [8.38, 1.84, 7.15], [8.82, 4.26, 8.47], [7.38, 3.02, 2.98], [4.0, 3.63, 11.0], [1.2, 3.28, 0.56], [9.81, 10.32, 7.76], [6.77, 6.16, 23.57]]}, "run_times": ["r²SCAN relaxation (225 atoms): 109 s on 16 vCPUs (AMD EPYC).", "r²SCAN single point with a search for lower states in the DFT code (225 atoms): 203 s on 16 vCPUs (AMD EPYC).", "HSE06 relaxation (225 atoms): 633 s on 16 vCPUs (AMD EPYC).", "HSE06 single point with a search for lower states in the DFT code (225 atoms): 48 s on one H200.", "HISS single point with a search for lower states in the DFT code (225 atoms): 75 s on one H200.", "TASK single point with a search for lower states in the DFT code (225 atoms): 191 s on 16 vCPUs (AMD EPYC)."]}